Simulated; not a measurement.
{"material": "amorphous In₆₀Zn₃₃Al₇ oxide", "family": "amorphous oxide semiconductors", "design": {"base": "In", "second": "Al", "second_percent": 7, "third": "Zn", "third_percent": 33, "fourth": null, "fourth_percent": 0}, "nominal_atomic_percent": {"Al": 3.0, "In": 25.7, "O": 57.17, "Zn": 14.13}, "method": "One cell of this glass, which learned potentials quenched from the melt and DFT then relaxed. One cell's values scatter about the glass's. Springs kept the hot anions from pairing. So fast a quench leaves more disorder than a real glass has, and the composition may really crystallise or unmix. VASP then calculated the cells in r²SCAN+rVV10 at one k-point, without spin. A cell counts as relaxed if no force is over 0.15 eV/Å. A learned potential proposes how the ions follow a strain or a field, and directions in which it slides are pinned. That can leave one cell's modulus a fifth too high. The moduli are Voigt's averages, an upper bound. Neighbours are counted within 1.32 times the cation's usual distance to its three nearest anions, and their means are over the cations. The mean bond length averages each kind of bond's median. The formation energy is from the elements' crystals and molecules, whose runs had their own cutoff and k-meshes, with no correction. The electrons' responses are plain r²SCAN's. ε∞ is from our DFT code, by perturbation theory on a 3×3×3 mesh, with the cells as VASP had relaxed them. The ions' part of κ is VASP's, with Born charges from a finite field at one k-point. The spectrum is VASP's, of independent electrons on a 3×3×3 mesh, with the empty bands raised by HSE06's shift. Tauc's line is fitted where α is 30,000 to 200,000 per cm, and no gap is given where it ends well below the cells' lowest transitions. The index is at 633 nm, from our DFT code's ε∞, with that spectrum's dispersion.", "check_against_measurements": {"summary": "Against measurements on dense films and bulk glasses of oxides and oxynitrides, this method's mean error, and its root-mean-square error in a change, were: density 1% low and 5% (45 cases); Young's modulus 18% low and 21% (29 cases); index 1% high and 3% (34 cases); dielectric constant κ 3% low and 37% (76 cases); Tauc gap 13% low and 23% (31 cases, and 1 with no value). Over amorphous materials of all sorts, they were 1% high and 2% for 50 bond lengths, and 1% high and 13% for 53 coordination numbers. No formation energy or thermal conductivity was compared. Those cases had ε∞ from VASP's finite field at one k-point, so the index and κ with our DFT code's ε∞ haven't been compared with measurements.", "properties": {"density": {"bar": "met", "least_change_taken_as_resolved": "12%"}, "Young's modulus": {"bar": "missed, with an error in a change of 21% (23% among films), against a bar of 11% and 64% for predicting no change", "least_change_taken_as_resolved": "26%"}, "refractive index": {"bar": "missed, with an error in a change of 4.1% among films, against a bar of 3.5% and 19% for predicting no change", "least_change_taken_as_resolved": "7%"}, "dielectric constant κ": {"bar": "missed, with an error in a change of 37% (45% among films), against a bar of 15% and 90% for predicting no change", "least_change_taken_as_resolved": "57%"}, "mean bond length": {"bar": "missed, with an error in a change of 2.7% among films, against a bar of 2% and 22% for predicting no change", "least_change_taken_as_resolved": "4%"}, "mean coordination number": {"bar": "missed, with an error in a change of 13% (15% among films), against a bar of 10% and 69% for predicting no change", "least_change_taken_as_resolved": "17%"}}}, "atoms_in_the_cell": {"Al": 3, "In": 25, "O": 56, "Zn": 14}, "density_g_per_cm3": 6.282, "youngs_modulus_gpa": 110.403, "mean_coordination": 5.071, "mean_bond_length_angstrom": 2.09, "formation_energy_ev_per_atom": -1.799, "static_dielectric_constant": 14.236, "refractive_index": 2.16, "bulk_modulus_gpa": 120.111, "shear_modulus_gpa": 40.987, "electronic_dielectric_constant": 4.364, "hse06_gap_between_levels_at_gamma_ev": 2.123, "failures": [], "structure_from_the_learned_potential": {"cubic_cell_side_angstrom": 10.82, "positions_angstrom": {"Al": [[8.492, 10.392, 10.373], [3.261, 6.413, 9.817], [0.062, 2.435, 2.603]], "In": [[0.561, 10.819, 0.603], [0.134, 7.564, 5.758], [3.71, 6.193, 4.46], [7.911, 0.184, 5.673], [8.4, 8.072, 7.922], [6.527, 10.439, 2.434], [0.695, 4.657, 4.588], [5.726, 0.186, 8.442], [3.441, 9.812, 10.512], [9.711, 2.706, 10.694], [5.125, 3.854, 9.052], [6.402, 8.109, 4.945], [9.585, 9.582, 2.984], [4.313, 0.154, 5.242], [1.001, 0.273, 4.704], [3.365, 8.693, 2.615], [5.543, 3.041, 5.755], [0.032, 10.549, 8.081], [5.717, 1.885, 0.409], [2.095, 3.105, 10.412], [4.153, 5.097, 1.325], [0.941, 6.061, 1.451], [6.078, 7.907, 9.862], [10.71, 2.575, 6.838], [3.21, 8.593, 7.416]], "O": [[0.235, 2.43, 4.448], [3.956, 5.577, 8.455], [5.921, 1.759, 2.487], [6.181, 1.067, 6.51], [3.246, 2.944, 8.591], [2.035, 9.406, 1.125], [4.223, 4.747, 5.905], [9.714, 0.782, 9.906], [1.736, 6.468, 5.018], [1.139, 8.837, 7.162], [4.486, 7.622, 6.089], [9.156, 3.918, 7.202], [7.486, 5.6, 2.293], [10.069, 6.747, 7.597], [9.823, 9.045, 9.161], [1.655, 0.063, 9.524], [7.311, 9.712, 9.164], [4.593, 6.803, 0.095], [8.566, 4.256, 9.913], [0.773, 2.132, 0.883], [9.769, 5.912, 4.808], [10.662, 6.389, 10.43], [5.894, 10.068, 4.394], [7.856, 8.991, 6.179], [3.933, 2.099, 4.76], [6.809, 6.822, 8.267], [4.939, 9.437, 1.365], [5.062, 7.457, 3.359], [1.281, 0.962, 6.759], [7.561, 7.28, 0.316], [10.52, 9.399, 4.815], [9.543, 9.644, 0.863], [10.342, 7.419, 2.261], [2.37, 7.794, 9.294], [7.298, 0.358, 0.626], [3.84, 10.651, 7.21], [6.312, 4.106, 7.395], [4.656, 9.061, 8.975], [4.633, 4.57, 3.244], [1.105, 4.217, 6.561], [7.753, 8.423, 3.129], [5.807, 4.181, 0.173], [9.245, 2.756, 1.939], [2.768, 9.99, 4.217], [8.266, 0.405, 3.639], [2.408, 5.196, 10.803], [0.324, 3.354, 9.191], [0.211, 0.487, 2.713], [6.516, 2.089, 9.222], [7.324, 3.375, 4.651], [9.402, 0.862, 6.964], [3.644, 2.905, 1.093], [0.744, 4.242, 2.56], [6.853, 6.085, 5.298], [2.757, 6.62, 2.379], [4.381, 0.78, 10.01]], "Zn": [[7.533, 5.192, 0.389], [7.805, 2.284, 3.085], [7.818, 3.177, 8.32], [0.474, 7.654, 8.963], [8.336, 4.926, 5.816], [8.906, 6.542, 3.195], [6.461, 7.399, 1.976], [4.152, 2.605, 2.945], [2.827, 4.43, 7.21], [9.482, 7.699, 0.442], [10.112, 5.061, 8.766], [2.735, 1.107, 8.174], [6.479, 4.897, 3.728], [5.552, 6.025, 6.968]]}}, "structure_relaxed_by_dft": {"cubic_cell_side_angstrom": 10.798, "positions_angstrom": {"Al": [[8.476, 10.38, 10.346], [3.257, 6.408, 9.808], [0.068, 2.433, 2.6]], "In": [[0.566, 10.795, 0.608], [0.13, 7.547, 5.744], [3.702, 6.166, 4.459], [7.898, 0.2, 5.66], [8.384, 8.052, 7.907], [6.523, 10.417, 2.425], [0.696, 4.649, 4.579], [5.719, 0.185, 8.425], [3.43, 9.783, 10.485], [9.694, 2.701, 10.663], [5.12, 3.845, 9.025], [6.387, 8.094, 4.93], [9.571, 9.558, 2.978], [4.296, 0.145, 5.231], [1.006, 0.272, 4.704], [3.367, 8.659, 2.609], [5.509, 3.035, 5.739], [0.034, 10.53, 8.068], [5.699, 1.887, 0.416], [2.095, 3.087, 10.389], [4.147, 5.077, 1.333], [0.939, 6.044, 1.44], [6.064, 7.897, 9.844], [10.707, 2.574, 6.833], [3.201, 8.573, 7.397]], "O": [[0.233, 2.438, 4.448], [3.961, 5.588, 8.443], [5.894, 1.744, 2.498], [6.153, 1.07, 6.488], [3.246, 2.946, 8.566], [2.036, 9.386, 1.139], [4.195, 4.727, 5.903], [9.697, 0.786, 9.864], [1.734, 6.464, 5.006], [1.132, 8.82, 7.15], [4.48, 7.609, 6.075], [9.143, 3.897, 7.177], [7.466, 5.59, 2.275], [10.047, 6.735, 7.574], [9.801, 9.022, 9.152], [1.655, 0.058, 9.507], [7.298, 9.69, 9.148], [4.589, 6.791, 0.113], [8.555, 4.248, 9.882], [0.774, 2.122, 0.882], [9.749, 5.897, 4.796], [10.644, 6.363, 10.401], [5.871, 10.045, 4.373], [7.814, 8.988, 6.184], [3.876, 2.087, 4.766], [6.803, 6.794, 8.263], [4.956, 9.383, 1.345], [5.048, 7.424, 3.352], [1.292, 0.962, 6.744], [7.553, 7.273, 0.305], [10.493, 9.384, 4.817], [9.521, 9.639, 0.862], [10.326, 7.411, 2.254], [2.367, 7.795, 9.3], [7.287, 0.375, 0.622], [3.832, 10.621, 7.196], [6.304, 4.096, 7.37], [4.651, 9.04, 8.947], [4.618, 4.541, 3.251], [1.084, 4.246, 6.564], [7.733, 8.41, 3.118], [5.794, 4.172, 0.174], [9.226, 2.756, 1.929], [2.756, 9.958, 4.202], [8.255, 0.403, 3.626], [2.406, 5.177, 10.773], [0.336, 3.336, 9.158], [0.223, 0.493, 2.721], [6.504, 2.077, 9.204], [7.298, 3.36, 4.648], [9.392, 0.862, 6.944], [3.636, 2.889, 1.09], [0.757, 4.229, 2.55], [6.835, 6.075, 5.286], [2.751, 6.591, 2.37], [4.362, 0.781, 9.992]], "Zn": [[7.525, 5.189, 0.371], [7.787, 2.286, 3.076], [7.803, 3.161, 8.294], [0.48, 7.642, 8.939], [8.311, 4.912, 5.807], [8.885, 6.528, 3.184], [6.434, 7.391, 1.955], [4.112, 2.582, 2.951], [2.801, 4.45, 7.22], [9.469, 7.691, 0.428], [10.094, 5.051, 8.72], [2.742, 1.111, 8.154], [6.466, 4.891, 3.712], [5.541, 6.012, 6.961]]}}, "run_times": ["r²SCAN response to a field in our DFT code, 4 runs (98 to 103 atoms): 26 to 28 s each on one H100."]}